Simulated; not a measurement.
{"formula": "Fr2AgMoCl6", "space_group": "Fm-3m", "property": "Bader charges", "method": {"name": "r²SCAN+U+rVV10 (U = 2.7 eV on Mo), with Bader's analysis of the density", "program": "our DFT code", "known_error": "In our tests on over 100 crystals, our DFT code's and VASP's mean charges of an element differed by 0.01 e in the median, and by about 0.3 e at most, in perchlorates, where our DFT code's match a calculation with all the electrons."}, "notes": ["A Bader charge is not an oxidation state: in a salt it's usually smaller, and in an alloy it also counts how the atoms share the space.", "Our own script averages the atoms' charges, and gives any maximum of the density on a bond between two like atoms of a non-metal or metalloid to those atoms.", "The values leave out spin–orbit coupling.", "The remaining notes are on the crystal's structure and ground state.", "Nearly all the compounds of Fr from which the hull is built are copies of like elements' compounds, so a missing competing phase is likelier than usual.", "r²SCAN+U+rVV10 can choose the wrong magnetic order, or give one to a crystal that really has none."], "caution": "The crystal's structure or ground state is in some doubt; see the notes after the results.", "values": {"mean_charges_e": {"Fr": 0.89, "Ag": 0.68, "Mo": 1.73, "Cl": -0.7}, "mean_basin_volumes_Å3": {"Fr": 39.0, "Ag": 18.6, "Mo": 14.1, "Cl": 28.3}}, "structure": {"cell": {"a": 10.392}, "sites": [["Fr", "8c", 0.25, 0.25, 0.25], ["Ag", "4a", 0, 0, 0], ["Mo", "4b", 0.5, 0.5, 0.5], ["Cl", "24e", 0.261, 0, 0]], "relaxed_in": "r²SCAN+U+rVV10 (U = 2.7 eV on Mo)", "starting_structure": "a guess, made by putting other elements into another crystal's structure, with its cell estimated from like compounds, by learned potentials and a fit to DFT's volumes"}, "ground_state": {"method": "r²SCAN+U+rVV10", "program": "our DFT code", "energy_above_hull_meV_per_atom": 0, "magnetic_order": "antiferromagnetic"}, "notes_on_the_results": {"notes": ["The remaining notes are on the crystal's structure and ground state.", "The gap in r²SCAN+U+rVV10 may be too narrow, but a U on Mo or W can also open a gap in a crystal that is really a metal."]}, "run_times": {"this_property": ["Our DFT code, r²SCAN+U+rVV10 single point with Bader charges (20 atoms, 108 k-points, spin-polarised): 44 s on 16 vCPUs (Intel Xeon)."]}}